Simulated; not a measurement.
{"material": "amorphous SiO₂/largely crystalline HfO₂ with an oxide layer of 50% Al and 50% Ra", "family": "dipole layers between amorphous silica and largely crystalline hafnia", "design": {"dopant": "Ra", "codopant": "Al", "share": 50}, "added_cations_1e14_per_cm2": {"Al": 3.63, "Ra": 3.63}, "method": "Learned potentials made this structure. NEP89 quenched the two films, and PET-MAD relaxed them, and then, with every mass set to 25 u, melted the middle of the stack at 5000 K, held it at 3200 K for 4.5 ps, cooled it to 1400 K in 9 ps and then to 100 K, and relaxed it. r²SCAN at 500 eV (PAW, Γ point, dipole correction) then relaxed it for up to 12 steps, towards 0.12 eV/Å. Atoms tagged 0 stayed where the potentials put them, and those tagged 2 moved as one body. The undoped stacks' and crystalline oxides' values were calculated beforehand in the DFT code, with the same PAW files. A threshold shift is the vacuum step of a blank, which is the same stack with a layer of HfO₂, less this stack's.", "check_against_measurements": "This method missed its check: for six elements, differences between mean shifts were 0.32 V off, where 0.25 was allowed and predicting no change gives 0.44. That supports a large change's direction, and not its size. The other quantities are unchecked. Measured with Al alone, in other stacks: +40 mV for each 10¹⁴/cm² (Suarez-Segovia et al., IEEE Electron Device Letters), and +0.12 V for 0.56 nm of its oxide (Zheng et al., IEEE Transactions on Electron Devices, 2022). No measured shift was compared for Ra.", "limits": "There is no silicon channel, gate metal or fixed charge, and the layer was put at the interface by hand. The potentials have no explicit long-range electrostatics. PET-MAD's energies favour large dipoles more than r²SCAN's do, so it probably exaggerates differences between layers. The slab's free faces can set its gap. The melt's height is fixed by an assumed volume for each oxide, which the added thickness mostly repeats.", "note": "This is one small glass. Its step scatters from glass to glass by 0.6 to 1.2 V, depending on the layer, so only the mean of many is a prediction. A state's shares are as the DFT code divides it among the atoms, and another division would give other shares.", "zero_of_the_shifts": "The blank only adds HfO₂ to HfO₂, which should shift nothing, yet its vacuum step lies 0.26 ± 0.05 V from that of the stack with no layer, for an unknown cause. So the zero of these shifts is unsure by about that much, and those from the blank were mostly more negative than the measured ones.", "threshold_shift_of_all_cells_V": {"mean": -0.494, "standard_error": 0.077, "cells": 127, "mean_from_the_stack_with_no_layer": -0.227}, "r2SCAN": {"vacuum_step_hafnia_less_silica_eV": 0.011, "slab_gap_eV": 3.805, "highest_filled_state_shares": {"Si": 0.0, "O": 0.95, "Hf": 0.04, "Ra": 0.0, "Al": 0.0}, "lowest_empty_state_shares": {"Si": 0.13, "O": 0.66, "Hf": 0.02, "Ra": 0.16, "Al": 0.03}, "threshold_shift_V": -1.55, "largest_force_left_eV_per_angstrom": 0.159, "dopants": {"Al": {"effective_coordination_number": 3.91, "oxygen_bond_angstrom": 1.75, "share_of_its_oxygens_on_Si": 0.43, "share_of_its_oxygens_on_Hf": 0.57}, "Ra": {"effective_coordination_number": 5.18, "oxygen_bond_angstrom": 2.776, "share_of_its_oxygens_on_Si": 0.5, "share_of_its_oxygens_on_Hf": 0.55}}, "Si_O_Si_bridges": 44, "oxygens_on_one_Si": 8, "O_O_bonds": 0}, "structure_from_the_learned_potentials": {"cell_angstrom": [10.5, 10.5, 30.0], "elements": "Si O Si O O O O Si Si Si O Si Si O O O O O Si O O O Si Si O O Si O O Si Si O Si O O O O O Si O O Si O O O O O Si Si O O O O Si Si O O O O O O Si Si O O O O Si O Si O O O Hf Hf O Hf Hf O Hf Hf O O O O O O O O O Hf Hf Hf O O O O O O O Hf Hf Hf Hf O O O O Hf O O O Hf O O Hf O O O O O Hf O O O O O Hf O O O O Hf O Hf Hf Hf Hf O O O O O Hf O Ra O Ra Ra Ra O O O O Al O Al Al O O O Al", "tags": "111110010000110110011101010101100001001110000101001011000001110010111011222111211211211111222111121211121212111112122212112122121112111112111221111111111111111111", "positions_angstrom": [[6.467, 6.748, 10.021], [0.324, 0.412, 12.784], [1.65, 4.28, 10.907], [4.192, 2.189, 14.527], [7.018, 0.62, 9.72], [4.228, 0.771, 6.324], [3.615, 0.023, 8.678], [0.644, 6.95, 10.287], [8.544, 1.323, 6.44], [1.654, 8.799, 6.944], [7.317, 7.693, 6.421], [6.32, 3.353, 6.476], [7.61, 5.584, 12.58], [6.575, 5.755, 11.32], [10.498, 6.438, 8.865], [3.652, 7.829, 13.193], [7.213, 8.114, 10.549], [3.289, 8.769, 6.775], [4.272, 9.977, 7.293], [4.364, 9.752, 11.388], [2.732, 0.106, 15.341], [8.433, 6.993, 12.682], [1.027, 1.058, 6.155], [6.164, 2.017, 9.535], [3.034, 5.487, 8.341], [4.709, 1.723, 10.356], [7.544, 6.204, 7.064], [0.006, 8.06, 11.182], [8.376, 9.32, 8.304], [3.658, 0.684, 11.073], [7.631, 2.864, 12.004], [3.107, 3.1, 7.45], [0.102, 6.146, 7.285], [7.594, 2.522, 5.891], [7.888, 10.376, 6.024], [6.563, 2.556, 13.162], [9.104, 5.886, 6.757], [1.35, 9.315, 8.486], [3.671, 0.719, 14.192], [9.676, 0.098, 10.319], [0.679, 5.545, 11.212], [2.081, 4.222, 7.985], [1.308, 1.248, 7.761], [0.946, 4.78, 6.978], [2.177, 1.953, 5.377], [8.746, 1.72, 12.052], [8.712, 1.345, 8.084], [4.717, 8.925, 12.775], [7.343, 9.203, 7.024], [6.665, 4.953, 6.483], [6.928, 3.044, 10.54], [1.139, 9.95, 5.897], [3.009, 1.01, 12.659], [3.403, 6.168, 9.766], [8.544, 0.18, 9.208], [5.803, 9.532, 7.416], [6.145, 2.661, 7.954], [0.892, 7.412, 6.636], [7.179, 6.339, 8.642], [8.463, 4.252, 12.267], [1.425, 3.713, 9.401], [9.484, 0.308, 11.92], [2.012, 0.276, 8.872], [4.918, 3.121, 5.639], [2.268, 7.265, 10.085], [10.025, 1.533, 5.795], [2.144, 0.751, 10.41], [7.658, 8.315, 12.097], [3.201, 4.961, 10.906], [3.613, 2.255, 6.15], [4.863, 6.853, 9.791], [6.245, 8.366, 12.896], [2.118, 9.812, 22.774], [9.124, 8.14, 23.904], [0.385, 5.704, 22.296], [0.278, 6.554, 20.406], [9.152, 2.822, 21.678], [6.022, 2.519, 17.618], [9.134, 4.714, 22.802], [1.539, 5.815, 17.039], [5.479, 8.139, 20.184], [7.375, 6.895, 24.032], [2.177, 5.395, 19.017], [7.401, 1.254, 21.497], [5.623, 1.748, 23.479], [0.675, 9.087, 20.113], [7.41, 8.979, 20.486], [5.661, 7.437, 18.304], [3.975, 6.562, 20.424], [5.653, 2.062, 19.683], [3.866, 0.413, 23.311], [7.367, 0.412, 23.323], [5.622, 8.149, 23.898], [2.203, 0.176, 18.264], [3.866, 3.82, 21.083], [8.592, 3.297, 15.804], [2.229, 2.243, 19.725], [3.877, 9.335, 24.614], [10.483, 6.848, 16.002], [9.125, 1.744, 23.494], [0.458, 0.549, 19.408], [2.056, 1.754, 16.608], [3.87, 0.586, 19.451], [3.885, 5.707, 22.294], [3.621, 9.091, 20.05], [2.124, 1.748, 23.476], [7.092, 6.244, 20.34], [2.114, 7.241, 22.098], [6.711, 5.739, 18.486], [3.893, 1.212, 21.451], [9.351, 2.091, 19.709], [1.985, 7.601, 17.898], [2.085, 2.818, 21.744], [5.635, 4.721, 22.791], [7.521, 3.866, 18.304], [0.364, 0.41, 23.322], [5.616, 7.24, 22.092], [3.875, 6.893, 24.035], [7.704, 1.354, 17.864], [0.37, 9.33, 24.623], [4.006, 1.921, 17.701], [7.441, 0.405, 19.669], [7.364, 9.333, 24.623], [6.863, 5.341, 13.974], [2.134, 4.718, 22.793], [0.375, 6.889, 24.041], [7.394, 3.753, 21.31], [7.39, 5.705, 22.294], [0.389, 3.792, 21.308], [5.659, 10.109, 18.98], [1.432, 2.253, 14.757], [5.624, 9.813, 22.762], [3.305, 3.831, 18.872], [9.188, 10.006, 18.986], [9.255, 3.016, 17.691], [9.334, 8.098, 20.131], [5.653, 2.82, 21.677], [2.121, 8.144, 23.903], [10.161, 4.832, 17.636], [8.722, 7.241, 18.422], [0.494, 1.176, 21.444], [9.128, 7.237, 22.096], [9.118, 9.808, 22.777], [2.124, 7.446, 19.931], [4.836, 10.129, 13.907], [3.97, 4.944, 13.798], [1.515, 3.206, 12.061], [0.96, 7.935, 13.591], [3.963, 8.459, 16.559], [8.114, 9.875, 16.24], [7.622, 5.942, 16.529], [5.926, 3.666, 15.803], [2.766, 6.258, 15.562], [8.514, 9.624, 12.523], [1.331, 1.834, 13.097], [0.204, 1.538, 17.431], [5.932, 2.229, 14.737], [9.27, 6.274, 17.086], [5.096, 4.487, 18.297], [6.194, 1.042, 15.948], [2.28, 3.745, 17.049], [7.419, 4.55, 15.467]]}, "structure_after_r2SCAN": {"cell_angstrom": [10.5, 10.5, 30.0], "elements": "Si O Si O O O O Si Si Si O Si Si O O O O O Si O O O Si Si O O Si O O Si Si O Si O O O O O Si O O Si O O O O O Si Si O O O O Si Si O O O O O O Si Si O O O O Si O Si O O O Hf Hf O Hf Hf O Hf Hf O O O O O O O O O Hf Hf Hf O O O O O O O Hf Hf Hf Hf O O O O Hf O O O Hf O O Hf O O O O O Hf O O O O O Hf O O O O Hf O Hf Hf Hf Hf O O O O O Hf O Ra O Ra Ra Ra O O O O Al O Al Al O O O Al", "tags": "111110010000110110011101010101100001001110000101001011000001110010111011222111211211211111222111121211121212111112122212112122121112111112111221111111111111111111", "positions_angstrom": [[6.457, 6.845, 9.985], [0.393, 0.45, 12.745], [1.65, 4.377, 10.92], [4.335, 2.753, 14.125], [7.043, 0.652, 9.755], [4.228, 0.771, 6.324], [3.615, 0.023, 8.678], [0.662, 7.041, 10.25], [8.544, 1.323, 6.44], [1.654, 8.799, 6.944], [7.317, 7.693, 6.421], [6.32, 3.353, 6.476], [7.769, 5.769, 12.439], [6.599, 5.881, 11.29], [10.498, 6.438, 8.865], [3.725, 8.317, 13.355], [7.162, 8.247, 10.456], [3.289, 8.769, 6.775], [4.272, 9.977, 7.293], [4.426, 9.956, 11.331], [3.076, 0.744, 15.341], [8.517, 7.212, 12.493], [1.027, 1.058, 6.155], [6.215, 2.074, 9.544], [3.034, 5.487, 8.341], [4.731, 1.873, 10.3], [7.544, 6.204, 7.064], [0.018, 8.216, 11.039], [8.376, 9.32, 8.304], [3.672, 0.857, 11.043], [7.849, 3.047, 11.905], [3.107, 3.1, 7.45], [0.102, 6.146, 7.285], [7.594, 2.522, 5.891], [7.888, 10.376, 6.024], [6.914, 2.772, 13.166], [9.104, 5.886, 6.757], [1.35, 9.315, 8.486], [3.915, 1.213, 14.081], [9.762, 0.183, 10.222], [0.716, 5.674, 11.215], [2.081, 4.222, 7.985], [1.308, 1.248, 7.761], [0.946, 4.78, 6.978], [2.177, 1.953, 5.377], [9.0, 1.92, 11.936], [8.712, 1.345, 8.084], [4.821, 9.3, 12.788], [7.343, 9.203, 7.024], [6.665, 4.953, 6.483], [7.041, 3.108, 10.484], [1.139, 9.95, 5.897], [3.058, 1.234, 12.613], [3.402, 6.212, 9.739], [8.544, 0.18, 9.208], [5.803, 9.532, 7.416], [6.145, 2.661, 7.954], [0.892, 7.412, 6.636], [7.179, 6.339, 8.642], [8.638, 4.473, 12.04], [1.436, 3.766, 9.417], [9.593, 0.426, 11.813], [2.012, 0.276, 8.872], [4.918, 3.121, 5.639], [2.287, 7.332, 10.014], [10.025, 1.533, 5.795], [2.16, 0.838, 10.377], [7.664, 8.506, 11.988], [3.206, 5.046, 10.912], [3.613, 2.255, 6.15], [4.858, 6.904, 9.733], [6.278, 8.574, 12.821], [2.156, 10.392, 22.675], [9.162, 8.721, 23.805], [0.423, 6.284, 22.197], [0.318, 7.129, 20.302], [9.192, 3.409, 21.618], [6.063, 3.051, 17.517], [9.172, 5.295, 22.702], [1.555, 6.36, 16.96], [5.49, 8.681, 20.072], [7.413, 7.476, 23.933], [2.233, 5.925, 18.913], [7.463, 1.798, 21.371], [5.661, 2.329, 23.379], [0.751, 9.656, 20.019], [7.418, 9.501, 20.386], [5.615, 7.93, 18.224], [4.0, 7.125, 20.341], [5.688, 2.591, 19.59], [3.904, 0.993, 23.212], [7.405, 0.993, 23.224], [5.66, 8.729, 23.798], [2.224, 0.73, 18.146], [3.908, 4.386, 20.971], [8.695, 3.717, 15.78], [2.258, 2.783, 19.642], [3.915, 9.915, 24.515], [10.516, 7.433, 15.923], [9.163, 2.325, 23.395], [0.497, 1.119, 19.35], [2.084, 2.218, 16.585], [3.902, 1.13, 19.369], [3.923, 6.288, 22.195], [3.625, 9.653, 19.961], [2.162, 2.329, 23.377], [7.063, 6.773, 20.251], [2.152, 7.822, 21.998], [6.755, 6.321, 18.384], [3.933, 1.775, 21.352], [9.48, 2.77, 19.649], [2.045, 8.14, 17.793], [2.127, 3.399, 21.653], [5.673, 5.301, 22.692], [7.549, 4.44, 18.184], [0.402, 0.991, 23.222], [5.654, 7.821, 21.993], [3.913, 7.474, 23.936], [7.779, 1.95, 17.823], [0.408, 9.911, 24.524], [4.044, 2.475, 17.625], [7.424, 0.906, 19.539], [7.402, 9.914, 24.524], [7.101, 5.576, 13.86], [2.172, 5.299, 22.694], [0.413, 7.47, 23.942], [7.435, 4.318, 21.222], [7.428, 6.285, 22.195], [0.434, 4.372, 21.24], [5.647, 10.628, 18.893], [1.152, 2.304, 14.752], [5.662, 10.394, 22.663], [3.349, 4.368, 18.762], [9.241, 10.608, 19.027], [9.326, 3.641, 17.792], [9.373, 8.69, 20.043], [5.694, 3.387, 21.572], [2.159, 8.724, 23.804], [10.164, 5.456, 17.564], [8.714, 7.75, 18.403], [0.521, 1.754, 21.361], [9.166, 7.818, 21.997], [9.156, 10.388, 22.678], [2.161, 8.024, 19.811], [5.067, 10.61, 13.764], [4.238, 5.567, 13.722], [1.457, 3.304, 12.053], [0.987, 8.072, 13.534], [4.072, 9.004, 16.43], [8.824, 11.524, 15.55], [7.686, 6.465, 16.412], [5.981, 4.239, 15.692], [2.714, 6.657, 15.426], [8.496, 9.846, 12.361], [1.334, 1.939, 13.087], [0.191, 2.084, 17.391], [6.002, 2.817, 14.631], [9.285, 6.918, 17.002], [5.133, 5.021, 18.168], [6.228, 1.672, 15.866], [2.232, 4.205, 16.968], [7.557, 5.005, 15.46]]}, "run_times": ["melt and quench of 2 cells with the learned potential PET-MAD, 64 runs (162 atoms): 1,942 to 4,843 s each on 4 vCPUs (AMD EPYC, Intel Xeon).", "r²SCAN relaxation, 128 runs (162 atoms): 213 to 3,487 s each on 16 vCPUs (AMD EPYC, Intel Xeon).", "HSE06 single point, 4 runs (162 atoms): 489 to 642 s each on 16 vCPUs (AMD EPYC)."]}